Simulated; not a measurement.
{"formula": "HfZrRhCu", "space_group": "F-43m", "property": "relaxed structure and formation energy", "method": {"name": "r²SCAN", "program": "dft", "known_error": "On alloys and other crystals with few anions or none in our tests, it missed measured formation enthalpies by 0.05 eV per atom and volumes by 1.5% on average. Its competing phases and elements may have used any of our builds. Put on one zero, their energies agreed within 0.13 meV per atom in nine of ten, but about one magnetic run in fifty ended in another state."}, "notes": ["A learned potential took the relaxation's first steps, and DFT finished it. No distortion of lower symmetry was looked for, except any that an order of spins or orbitals brings, so the crystal may be unstable against one.", "The values with spin–orbit coupling rest on a further run, with no atom moved. All the others leave it out.", "The hull is built from a list of measured and predicted phases of these elements, in the same method. Most of those were relaxed by a learned potential and then loosely by DFT, which in a few left the potential's cell as it was.", "In our tests the cohesive energies of 22 transition metals missed by 0.4 eV per atom on average, and a compound carries its elements' errors in proportion.", "The states at the Fermi level are averaged over about 0.1 eV.", "The formation energy is relative to hcp Hf, ω-Zr (lower in r²SCAN than its usual form), fcc Rh and fcc Cu.", "Our list of phases has no other structure of this formula, so none was compared."], "values": {"formation_energy_eV_per_atom": -0.467, "energy_above_hull_meV_per_atom": 88, "cohesive_energy_eV_per_atom": 5.81, "band_gap_eV": 0.0, "states_at_fermi_level_per_eV_per_atom": 0.78, "unenhanced_sommerfeld_coefficient_mJ_per_K2_per_mol_of_atoms": 1.85, "density_g_per_cm3": 10.47, "volume_Å3_per_atom": 17.29, "magnetic_order": "none", "formation_energy_with_spin_orbit_eV_per_atom": -0.471, "band_gap_with_spin_orbit_eV": 0.0, "states_at_fermi_level_with_spin_orbit_per_eV_per_atom": 0.78, "dimensions_of_bonding": 3, "is_polar": false, "nearest_neighbours_Å": {"Hf–Cu": 2.82, "Hf–Rh": 2.82, "Zr–Rh": 2.82}, "neighbours": {"Hf": "4 Rh at 2.82 Å, 4 Cu at 2.82 Å and 6 Zr at 3.26 Å", "Zr": "4 Rh at 2.82 Å, 4 Cu at 2.82 Å and 6 Hf at 3.26 Å", "Rh": "4 Zr at 2.82 Å, 4 Hf at 2.82 Å and 6 Cu at 3.26 Å", "Cu": "4 Hf at 2.82 Å, 4 Zr at 2.82 Å and 6 Rh at 3.26 Å"}, "lowest_mixture_of_other_formulas": [{"formula": "HfRh", "space_group": "Cmcm", "share_of_atoms": 0.5, "formation_energy_eV_per_atom": -0.946, "structure_is_by_analogy": true}, {"formula": "Zr7Cu10", "space_group": "Cmce", "share_of_atoms": 0.327, "formation_energy_eV_per_atom": -0.183, "structure_is_from": "the Materials Project"}, {"formula": "Zr2Cu", "space_group": "I4/mmm", "share_of_atoms": 0.173, "formation_energy_eV_per_atom": -0.128, "structure_is_from": "the Materials Project"}], "energy_above_that_mixture_meV_per_atom": 88}, "structure": {"cell": {"a": 6.516}, "sites": [["Hf", "4a", 0, 0, 0], ["Zr", "4b", 0.5, 0.5, 0.5], ["Rh", "4c", 0.25, 0.25, 0.25], ["Cu", "4d", 0.75, 0.75, 0.75]], "relaxed_in": "r²SCAN", "before_relaxation": {"source": "a calculated one from the Alexandria database", "space_group": "F-43m", "cell": {"a": 6.555}, "sites": [["Hf", "4a", 0, 0, 0], ["Zr", "4b", 0.5, 0.5, 0.5], ["Rh", "4c", 0.25, 0.25, 0.25], ["Cu", "4d", 0.75, 0.75, 0.75]]}}, "notes_on_the_results": {"notes": ["No lower state came from starting with parallel or opposed spins."]}, "run_times": {"relaxation_and_ground_state": ["The learned potential PET-MAD, first guess at the structure, which DFT may not use (4 atoms): 11 s on 4 vCPUs (Intel Xeon).", "r²SCAN single point, 12 runs: from 5 s (4 atoms, 8×8×8 k-mesh, spin-polarised, light settings) to 18 s (8 atoms, 256 k-points, spin-polarised, light settings) on 4 vCPUs, summing to 1.9 min.", "r²SCAN relaxation, 2 runs (4 atoms, 4 steps): 6 s (8×8×8 k-mesh) and 11 s (15×15×15 k-mesh) on 4 vCPUs (AMD EPYC).", "r²SCAN single point with band energies (4 atoms, 9×9×9 k-mesh, bands at 108 k-points): 9 s on 4 vCPUs (AMD EPYC).", "r²SCAN single point with density of states (4 atoms, 2,000 k-points): 9 s on 4 vCPUs (AMD EPYC).", "r²SCAN+SOC single point with density of states (4 atoms, 2,000 k-points): 11 s on 16 vCPUs (Intel Xeon).", "Together these used 13 vCPU-minutes."]}}